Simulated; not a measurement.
{"formula": "Cu2MgGeTe4", "space_group": "I-42m", "property": "point defect", "of": {"defect": "Al on Mg's site"}, "method": {"name": "HSE06 supercell at one k-point, with the atoms held where r²SCAN+rVV10 left them after a search in PBEsol, and corrected for its size", "program": "VASP 6.6.1, with our DFT code for the band gap and the permittivities, and pydefect 0.10.1 for the correction", "known_error": "Twenty donors' levels were 0.13 eV from measured ones on average, but the eight deeper than 0.1 eV were 0.3 off and the worst 1.2."}, "notes": ["Only the nearest neighbours are listed, so longer bonds may be left out.", "A shallow level's depth isn't the hybrid's own, since the model takes its mass and permittivity from the study in r²SCAN.", "The remaining notes are on the crystal's structure and ground state.", "The ground state's two gaps alone don't show whether spin–orbit coupling has inverted the bands.", "r²SCAN+rVV10 puts Cu's and Ag's filled d levels too high, so such a compound's gap is typically 0.6 to 1.1 eV too narrow, and can close.", "With spin–orbit coupling a gap in r²SCAN+rVV10 is usually too narrow, unless the bands are inverted, so it needn't be nearer the real one than the gap without."], "caution": "Some of these results are doubtful; see the notes after them.", "structure": {"cell": {"a": 6.142, "c": 11.887}, "sites": [["Cu", "4d", 0, 0.5, 0.25], ["Mg", "2a", 0, 0, 0], ["Ge", "2b", 0, 0, 0.5], ["Te", "8i", 0.2379, 0.2379, 0.3636]], "relaxed_in": "r²SCAN+rVV10", "starting_structure": "a calculated one from the Alexandria database"}, "values": {"host_band_gap_eV": 0.88, "stable_charges": [1, 0], "transition_levels": [{"charges": "+1/0", "above_valence_band_eV": 0.85, "below_conduction_band_eV": 0.03, "kind": "shallow donor"}]}, "ground_state": {"method": "r²SCAN+rVV10", "program": "our DFT code", "energy_above_hull_meV_per_atom": 31, "magnetic_order": "none"}, "notes_on_the_results": {"notes": ["Charges from +1 to −1 were calculated, in a supercell of 48 atoms whose images lie 11.4 Å apart. There, at one mean-value k-point, away from Γ, VASP relaxed ten defect structures with PBEsol, and then, with r²SCAN+rVV10, the best at each charge that the defect held. A relaxation stops, often at its first step in the second functional, once it is predicted to gain under 4 meV more in the first or 8 meV in the second, and that gain is counted. One that runs out of steps may have up to 50 meV left. The size correction (after Kumagai and Oba) uses a static permittivity of 11.1 to 12.3 by axis, from our DFT code's perturbation theory with r²SCAN. That functional gives this crystal a direct gap of only 0.43 eV, so the permittivity is a rough one, from a coarse k-mesh that avoids the points of high symmetry.", "VASP then ran HSE06 on three of the defect's structures and on the perfect cell, with the atoms held. Those are the states that were stable in r²SCAN or might become so, and the hybrid hasn't tested any other charge. The valence-band top is the perfect cell's highest level, moved by r²SCAN's step from its k-point to the true top, and the gap of 0.9 eV is HSE06's by our DFT code. These values leave out spin–orbit coupling, which narrows the ground state's gap by 0.15 eV.", "As the Fermi level rises through the gap, the defect's charge goes from +1 to 0. (+1/0) is shallow: no deeper state of its electron was found, and a hydrogen-like model with a calculated band mass of 0.31 free-electron masses binds it by roughly 0.032 eV. No negative state was found to be stable in the gap (though the crossing (+1/−1) lies only 0.04 eV inside the conduction band).", "Counting from the valence-band top, the study from r²SCAN+rVV10's energies, in the same gap, has (+1/0) shallow, about 0.032 eV from the conduction-band bottom by a hydrogen-like model.", "At a charge of +1, it has 4 Te at 2.68 Å, where Mg had 4 Te at 2.79 Å.", "In HSE06 some of the charge is in a band at a charge of 0, so that state is left out.", "These further numbers aren't settled. A state at a charge of 0 isn't counted, since some of the charge is in a band. If it is counted, then by HSE06's own states, at +1, 0 and −1, (+1/0) lies 0.04 eV below the conduction-band bottom. The energy of so spread an electron depends on the cell. At its one k-point, the perfect crystal's lowest empty level lies 0.38 eV above the conduction-band bottom, and the electron gains up to 0.10 eV by exchange with itself."]}, "run_times": {"this_property": ["Our DFT code, r²SCAN single point, 2 runs (8 atoms): 12 s (75 k-points) and 17 s (200 k-points) on 4 vCPUs (Intel Xeon 6975P-C).", "Our DFT code, r²SCAN single point with band energies, 3 runs (8 atoms): from 18 s (75 k-points, bands at 4 k-points) to 72 s (5×5×5 k-mesh, bands at 70 k-points) on 4 vCPUs, summing to 1.9 min.", "Our DFT code, HSE06 single point with band energies (8 atoms, 75 k-points, bands at 2 k-points): 58 s on 16 vCPUs (AMD EPYC).", "Our DFT code, HSE06 single point (8 atoms, 75 k-points): 30 s on 16 vCPUs (AMD EPYC).", "Our DFT code, r²SCAN DFPT permittivity and Born charges with their ground state (8 atoms, 32 k-points): 7.1 min on 4 vCPUs (Intel Xeon 6975P-C).", "Our DFT code, r²SCAN DFPT Γ-point phonons with their ground state (8 atoms, 32 k-points): 16 min on 4 vCPUs (AMD EPYC 9R45).", "pydefect, finite-size charge corrections, 12 runs: 2 to 4 s each on 4 vCPUs (AMD EPYC), summing to 32 s.", "Its runs, timed or not, include those on the perfect crystal, and the semilocal search for the defect's structures."]}}